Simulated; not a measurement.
{"formula": "Ba3B2S6", "space_group": "C2/m", "property": "relaxed structure and formation energy", "method": {"name": "r²SCAN+rVV10", "program": "dft"}, "notes": ["A learned potential took the relaxation's first steps, and DFT finished it. No distortion of lower symmetry was looked for, except any that an order of spins or orbitals brings, so the crystal may be unstable against one.", "The hull is built from a list of measured and predicted phases of these elements, in the same method. Most of those were relaxed by a learned potential and then loosely by DFT, which in a few left the potential's cell as it was.", "A label such as Ba1 counts that element's sites, in the structure's order.", "The formation energy is relative to bcc Ba, α-rhombohedral B and orthorhombic S₈.", "The gap in r²SCAN+rVV10 is typically 20 to 30% too narrow, by our tests."], "structure": {"cell": {"a": 7.243, "b": 6.671, "c": 12.168, "beta": 101.53}, "sites": [["Ba", "2a", 0, 0, 0], ["Ba", "4i", 0.1754, 0, 0.3542], ["B", "4i", 0.2562, 0, 0.7626], ["S", "4i", 0.3041, 0, 0.6179], ["S", "8j", 0.2023, 0.2325, 0.8254]], "relaxed_in": "r²SCAN+rVV10", "before_relaxation": {"source": "a calculated one from the Alexandria database", "space_group": "C2/m", "cell": {"a": 7.514, "b": 6.692, "c": 12.301, "beta": 101.07}, "sites": [["Ba", "2a", 0, 0, 0], ["Ba", "4i", 0.1674, 0, 0.3531], ["B", "4i", 0.249, 0, 0.7612], ["S", "4i", 0.2896, 0, 0.6168], ["S", "8j", 0.2014, 0.2332, 0.8248]]}}, "values": {"formation_energy_eV_per_atom": -1.621, "energy_above_hull_meV_per_atom": 64, "cohesive_energy_eV_per_atom": 5.05, "band_gap_eV": 2.6, "gap_is_direct": false, "least_direct_gap_eV": 2.75, "density_g_per_cm3": 3.61, "volume_Å3_per_atom": 26.18, "magnetic_order": "none", "dimensions_of_bonding": 3, "is_polar": false, "nearest_neighbours_Å": {"B–S": 1.81, "Ba–S": 3.08}, "neighbours": {"Ba1": "8 S (4 at 3.21 and 4 at 3.24 Å) [distorted BaS₈ cube]", "Ba2": "9 S at 3.08 to 3.72 Å", "B": "3 S (2 at 1.81 and 1 at 1.86 Å)", "S1": "1 B at 1.86 Å and 5 Ba at 3.16 to 3.72 Å", "S2": "1 B at 1.81 Å and 3 Ba (1 at 3.08, 1 at 3.21 and 1 at 3.24 Å)"}, "shortest_distances_of_other_pairs_Å": {"Ba–B": 3.16}, "lowest_mixture_of_other_formulas": [{"formula": "Ba7B4S13", "space_group": "C2/c", "share_of_atoms": 0.873, "formation_energy_eV_per_atom": -1.761, "structure_is_from": "the Materials Project"}, {"formula": "BaB2S4", "space_group": "Cc", "share_of_atoms": 0.127, "formation_energy_eV_per_atom": -1.165, "structure_is_from": "the Materials Project"}], "energy_above_that_mixture_meV_per_atom": 64}, "notes_on_the_results": {"notes": ["Through its 8 S, Ba1 shares faces with 2 Ba, edges with 4 Ba and 2 B, and corners with 8 Ba and 4 B. Through its 9 S, Ba2 shares faces with 5 Ba and 1 B, edges with 4 Ba and 2 B, and corners with 8 Ba and 2 B. Through its 3 S, B shares a face with 1 Ba, edges with 3 Ba, and corners with 4 Ba.", "Another structure of this formula, one built by analogy with a form of Sr₃B₂S₆, in space group C2/c, lies 53 meV per atom below the crystal. That structure has a formation energy of −1.674 eV per atom and 26.3 Å³ per atom, and is listed with 22 atoms in its primitive cell. On its own mesh of k-points, that structure's gap is 2.4 eV in r²SCAN+rVV10.", "No moments survive from a start with parallel spins.", "The band gap is indirect, from the zone-boundary point k = (1, 0, −0.5) to a point near k = (0, 0.21, 0). The least direct gap lies at the zone-boundary point k = (1, 0, 0). Here k is in the reciprocal axes of the conventional cell."], "on_the_method": {"known_error": "On compounds with a large volume per atom in our tests, it missed measured formation enthalpies by 0.06 eV per atom and volumes by 1.7% on average. Its competing phases and elements may have used any of our builds. Put on one zero, their energies agreed within 0.13 meV per atom in nine of ten, but about one magnetic run in fifty ended in another state."}}, "run_times": {"relaxation_and_ground_state": ["The learned potential PET-MAD, first guess at the structure, which DFT may not use (11 atoms): 17 s on 4 vCPUs (AMD EPYC).", "r²SCAN+rVV10 single point (11 atoms, 30 k-points, spin-polarised): 13 s on 4 vCPUs (AMD EPYC).", "r²SCAN+rVV10 single point (11 atoms, 147 k-points): 6 s on 16 vCPUs (AMD EPYC).", "r²SCAN+rVV10 relaxation (11 atoms, 30 k-points, 6 steps): 8 s on 16 vCPUs (AMD EPYC).", "r²SCAN+rVV10 single point with band energies (11 atoms, 36 k-points, bands at 77 k-points): 8 s on 16 vCPUs (AMD EPYC).", "r²SCAN+rVV10 single point with band energies, 2 runs (11 atoms, 36 k-points): 11 s (bands at 32 k-points) and 11 s (bands at 23 k-points) on 4 vCPUs (AMD EPYC).", "Together these used 9.3 vCPU-minutes."]}}